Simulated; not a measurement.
{"formula": "Ba3La2UN6", "space_group": "C2/m", "property": "effective masses", "method": {"name": "r²SCAN without spin–orbit coupling or phonons, as the bare bands' conductivity masses, averaged over each edge's carriers at 300 K", "program": "The DFT code and BoltzTraP2 26.3.1", "known_error": "We have no test on f bands, whose masses depend strongly on the functional."}, "notes": ["A carrier's mass is the harmonic mean over directions.", "The distance to the next band is the least at one k-point, among the states within 0.1 eV of the edge.", "In reality an actinide's 5f bands are much changed by spin–orbit coupling and by correlation, which are left out, so the figures for any edge that is made of them are only a rough guide.", "Coordinates of k are in the reciprocal axes of the conventional cell.", "The remaining notes are on the crystal's structure and ground state.", "In our tests against measurement, r²SCAN bound U₂N₃ too strongly, by 0.12 to 0.15 eV per atom, though it had UN's formation energy right.", "With spin–orbit coupling a gap in r²SCAN is usually too narrow, so it needn't be nearer the real one than the gap without."], "caution": "Some of these results are doubtful; see the notes after them.", "structure": {"cell": {"a": 6.473, "b": 11.2, "c": 6.706, "beta": 108.18}, "sites": [["Ba", "2a", 0, 0, 0], ["Ba", "4g", 0, 0.3345, 0], ["La", "4h", 0, 0.1662, 0.5], ["U", "2d", 0, 0.5, 0.5], ["N", "4i", 0.2709, 0, 0.7067], ["N", "8j", 0.2075, 0.3569, 0.6893]], "relaxed_in": "r²SCAN", "starting_structure": "a calculated one from the Alexandria database"}, "values": {"electron_mass_mₑ": 0.71, "electron_masses_by_direction_mₑ": {"at 7° from the normal to the bc plane": 0.56, "at 7° from c": 0.75, "along b": 0.9}, "electron_density_of_states_mass_mₑ": 1.4, "effective_density_of_conduction_states_at_300_K_per_cm3": 4.3e+19, "conduction_bottom_at": "zone-boundary point k = (0.5, 0.5, −0.5)", "distance_to_the_next_conduction_band_eV": 0.55, "hole_mass_mₑ": 0.88, "hole_masses_by_direction_mₑ": {"along [101]": 0.62, "along b": 0.72, "at 2° from [10−1]": 2.7}, "hole_density_of_states_mass_mₑ": 2.4, "effective_density_of_valence_states_at_300_K_per_cm3": 9.6e+19, "valence_top_at": "zone-boundary point k = (0.5, 0.5, −0.5)", "distance_to_the_next_valence_band_eV": 0.18}, "ground_state": {"method": "r²SCAN", "program": "dft", "energy_above_hull_meV_per_atom": 0, "magnetic_order": "none"}, "notes_on_the_results": {"notes": ["The gap of these bands, 0.44 eV, is well under HSE06's with spin–orbit coupling, 1.00, so their edges may be other states than the real ones, or have other shapes.", "The remaining notes are on the crystal's structure and ground state.", "In r²SCAN, a gap as narrow as this crystal's is often half the real one, or less."]}, "run_times": {"this_property": ["r²SCAN single point with band energies, 5 runs (12 atoms, 96 k-points): from 15 s (bands at 77 k-points) to 38 s (bands at 320 k-points) on 16 vCPUs (Intel Xeon), summing to 2.7 min.", "BoltzTraP2, band interpolation and Boltzmann transport (12 atoms, 5 bands, 571 irreducible k-points): 8 s on 4 vCPUs (AMD EPYC).", "Together these used 44 vCPU-minutes."]}}